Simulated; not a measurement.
{"formula": "Sr3PdBi3", "space_group": "C2/m", "property": "Bader charges", "method": {"name": "r²SCAN+rVV10, with Bader's analysis of the density", "program": "our DFT code", "known_error": "In our tests on over 100 crystals, our DFT code's and VASP's mean charges of an element differed by 0.01 e in the median, and by about 0.3 e at most, in perchlorates, where our DFT code's match a calculation with all the electrons."}, "notes": ["Sites are numbered by element in the order of the structure's list, and are given only where an element's atoms differ by 0.05 e or more.", "A Bader charge is not an oxidation state: in a salt it's usually smaller, and in an alloy it also counts how the atoms share the space.", "Our own script averages the atoms' charges, and gives any maximum of the density on a bond between two like atoms of a non-metal or metalloid to those atoms.", "Electrons between the atoms, as in an electride, count as an atom's unless the density has a maximum there.", "The values leave out spin–orbit coupling."], "structure": {"cell": {"a": 12.253, "b": 4.742, "c": 16.05, "beta": 105.85}, "sites": [["Sr", "4i", 0.0433, 0, 0.392], ["Sr", "4i", 0.0701, 0, 0.915], ["Sr", "4i", 0.2581, 0, 0.2367], ["Pd", "4i", 0.2611, 0, 0.607], ["Bi", "4i", 0.3425, 0, 0.9185], ["Bi", "4i", 0.3501, 0, 0.4551], ["Bi", "4i", 0.4486, 0, 0.7572]], "relaxed_in": "r²SCAN+rVV10", "starting_structure": "a calculated one from the Alexandria database"}, "values": {"mean_charges_e": {"Sr": 1.35, "Pd": -0.81, "Bi": -1.09}, "charges_of_unlike_sites_e": {"Bi1": -1.41, "Bi2": -0.63, "Bi3": -1.22}, "mean_basin_volumes_Å3": {"Sr": 21.4, "Pd": 27.0, "Bi": 44.3}}, "ground_state": {"method": "r²SCAN+rVV10", "program": "our DFT code", "energy_above_hull_meV_per_atom": 60, "magnetic_order": "none"}, "run_times": {"this_property": ["Our DFT code, r²SCAN+rVV10 single point with Bader charges (14 atoms, 225 k-points): 34 s on 16 vCPUs (Intel Xeon)."]}}